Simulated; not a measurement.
{"formula": "C3H7NO", "space_group": "P-1", "property": "band gap", "method": {"name": "HSE06, without phonons or spin–orbit coupling, but for the values that name the coupling", "program": "dft", "known_error": "In our tests on crystals of molecules or rare-gas atoms, HSE06's gap was 2 to 4.6 eV narrower than our G₀W₀'s and 3.8 narrower than one measured band gap, though 0.3 above one edge of absorption."}, "notes": ["Coordinates of k are in the reciprocal axes of the conventional cell."], "values": {"band_gap_eV": 5.72, "gap_type": "indirect", "valence_top_at": "zone-boundary point k = (0, 0, 0.5)", "conduction_bottom_at": "zone-boundary point k = (0.5, 0.5, 0.5)", "least_direct_gap_eV": 5.83, "least_direct_gap_at": "Γ", "band_gap_with_spin_orbit_eV": 5.72}, "structure": {"cell": {"a": 5.857, "b": 6.726, "c": 10.213, "alpha": 76.77, "beta": 87.73, "gamma": 75.94}, "sites": [["C", "2i", 0.1245, 0.2665, 0.3593], ["C", "2i", 0.1504, 0.1656, 0.6045], ["C", "2i", 0.2352, 0.6823, 0.5127], ["C", "2i", 0.2927, 0.8323, 0.9189], ["C", "2i", 0.3173, 0.3273, 0.9785], ["C", "2i", 0.3544, 0.7808, 0.1637], ["H", "2i", -0.001, 0.3368, 0.2741], ["H", "2i", 0.0742, 0.0433, 0.6663], ["H", "2i", 0.1419, 0.2869, 0.6613], ["H", "2i", 0.1466, 0.7552, 0.9367], ["H", "2i", 0.2003, 0.7141, 0.18], ["H", "2i", 0.2225, 1.0025, 0.9026], ["H", "2i", 0.2708, 0.3419, 0.0821], ["H", "2i", 0.284, 0.5545, 0.4596], ["H", "2i", 0.3061, 0.8139, 0.4591], ["H", "2i", 0.3014, 0.947, 0.168], ["H", "2i", 0.3131, 0.6294, 0.6136], ["H", "2i", 0.3327, 0.0965, 0.5843], ["H", "2i", 0.3879, 0.7968, 0.8298], ["H", "2i", 0.4874, 0.6987, 0.2415], ["O", "2i", 0.1695, 0.3844, 0.8862], ["O", "2i", 0.3384, 0.2118, 0.3432], ["N", "2i", 0.0183, 0.2514, 0.479], ["N", "2i", 0.4528, 0.7573, 0.0342]], "relaxed_in": "r²SCAN+rVV10", "starting_structure": "a measured one from the Crystallography Open Database"}, "ground_state": {"method": "r²SCAN+rVV10", "program": "dft", "energy_above_hull_meV_per_atom": 136, "band_gap_eV": 4.65, "magnetic_order": "none"}, "notes_on_the_results": {"notes": ["Spin–orbit coupling doesn't change the gap in r²SCAN on this structure, and so is taken not to change HSE06's.", "The remaining notes are on the crystal's structure and ground state.", "Its volume ends 7% smaller than in the measured structure from which it began. The calculation leaves out thermal and zero-point expansion."]}, "run_times": {"this_property": ["HSE06 single point with band energies (48 atoms, 18 k-points, bands at 6 k-points): 16 s on 16 vCPUs (AMD EPYC).", "r²SCAN single point, 2 runs (48 atoms): 6 s (24 k-points) and 20 s (120 k-points) on 16 vCPUs.", "r²SCAN single point with band energies, 2 runs (48 atoms, 24 k-points): 6 s (bands at 30 k-points) and 16 s (bands at 108 k-points) on 16 vCPUs (AMD EPYC).", "r²SCAN+SOC single point with band energies (48 atoms, 24 k-points, with a search for the band edges over many further k-points): 13 s on 16 vCPUs (AMD EPYC).", "Together these used 21 vCPU-minutes.", "Of these, the runs added for a study of the band edges with spin–orbit coupling (methods run: r²SCAN, r²SCAN+SOC) used 16 vCPU-minutes.", "A calculation may also rest on runs that weren't added for it."]}}